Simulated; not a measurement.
{"formula": "Ag4CuF5", "space_group": "I4/m", "property": "surface energy and work function", "of": {"face": "(1 0 0)", "termination": "F, with Ag at 0.39 Å beneath it as cut"}, "method": {"name": "r²SCAN on a slab", "program": "dft", "known_error": "In our r²SCAN tests on four faces of Fe and Ni, work functions were 0.25 to 1.0 eV too low, and Fe's mean surface energy matched measurement; other magnets' are untested."}, "notes": ["The slab was started in the crystal's magnetic order, and no other was tried at the face.", "The surface stress is rough: in our test on one face of a metal, it went from 0.8 to 1.9 N/m with the mesh and the thickness.", "The moments are sizes, for each element's outermost atoms, however deep those lie. Each is within a sphere whose radius is about 0.4 of its atom's shortest bond, so a change in that bond at the face changes the value by that alone.", "The cut breaks 18.4 Ag–F (2.36 to 2.38 Å) bonds per nm², for the two new faces together.", "The slab is bare and stoichiometric. A learned potential (PET-OMat) chose its cut and starting positions, from which r²SCAN relaxed it. A reconstruction may have been missed, and no other thickness was tried.", "The remaining notes are on the crystal's structure and ground state.", "Without a U, r²SCAN can turn an insulating oxide or halide with moments into a metal.", "r²SCAN can give a metal moments that are too large, or that the real one lacks, and can choose the wrong order."], "caution": "The crystal's structure or ground state is in some doubt; see the notes after the results.", "values": {"surface_energy_J_per_m2": 0.57, "work_function_eV": 6.15, "tensile_surface_stress_averaged_over_directions_N_per_m": 0.9, "outer_atoms_move_out_from_slab_middle_A": {"F": -0.15}, "moment_within_spheres_of_topmost_atoms_μB": {"Cu": 0.84}, "their_moment_within_spheres_in_the_crystal_μB": {"Cu": 0.78}}, "structure": {"cell": {"a": 8.691, "c": 3.724}, "sites": [["Ag", "8h", 0.1421, 0.405, 0], ["Cu", "2a", 0, 0, 0], ["F", "2b", 0, 0, 0.5], ["F", "8h", 0.1338, 0.8049, 0]], "relaxed_in": "r²SCAN", "starting_structure": "a calculated one from the Open Quantum Materials Database", "slab": {"atoms": 60, "thickness_A": 12.9, "surface_cell": {"a": 7.45, "b": 9.51, "gamma": 66.9}}}, "ground_state": {"method": "r²SCAN", "program": "dft", "energy_above_hull_meV_per_atom": 12, "magnetic_order": "antiferromagnetic"}, "notes_on_the_results": {"notes": ["The remaining notes are on the crystal's structure and ground state.", "In its magnetic order, a distortion strains the crystal by up to 2.8% and shifts atoms by up to 0.04 Å, which is averaged out in the structure that is given."]}, "run_times": {"this_property": ["The learned potential PET-OMat, first guess at the structure, which DFT may not use (20 atoms): 11 s on 4 vCPUs (AMD EPYC).", "The learned potential PET-OMat, screening and relaxations of candidate slabs, 3 runs (at most 96 atoms): from 2.0 min (1 face) to 12 min (10 faces) on 16 vCPUs (AMD EPYC), summing to 20 min.", "r²SCAN relaxation in a fixed cell, 4 runs (spin-polarised, cell with vacuum): from 2.2 min (60 atoms, 20 k-points, 7 steps) to 4.3 min (40 atoms, 30 k-points, 6 steps) on 16 vCPUs (AMD EPYC), summing to 13 min.", "r²SCAN single point, 7 runs (spin-polarised): from 99 s (20 atoms, 768 k-points) to 4.7 min (40 atoms, 72 k-points, cell with vacuum) on 16 vCPUs (AMD EPYC), summing to 23 min.", "Together these used 15 vCPU-hours.", "These runs were for 4 cuts of its faces together."]}}